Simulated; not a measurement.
{"material": "amorphous SiO₂/largely crystalline HfO₂ with an oxide layer of 50% C and 50% Ta", "family": "dipole layers between amorphous silica and largely crystalline hafnia", "design": {"dopant": "Ta", "codopant": "C", "share": 50}, "added_cations_1e14_per_cm2": {"C": 3.63, "Ta": 3.63}, "method": "Learned potentials made this structure. NEP89 quenched the two films, and PET-MAD relaxed them, and then, with every mass set to 25 u, melted the middle of the stack at 5000 K, held it at 3200 K for 4.5 ps, cooled it to 1400 K in 9 ps and then to 100 K, and relaxed it. r²SCAN at 500 eV (PAW, Γ point, dipole correction) then relaxed it for up to 12 steps, towards 0.12 eV/Å. Atoms tagged 0 stayed where the potentials put them, and those tagged 2 moved as one body. The undoped stacks' and crystalline oxides' values were calculated beforehand in the DFT code, with the same PAW files. A threshold shift is the vacuum step of a blank, which is the same stack with a layer of HfO₂, less this stack's. In trials with C alone, no chain of bonds joined the silica to the hafnia in 12 of 16 cells. The shift of such a cell is that of two separate faces with the oxide between them, and not of a bonded gate stack. About half of the carbon was free CO₂.", "check_against_measurements": "This method missed its check: for six elements, differences between mean shifts were 0.32 V off, where 0.25 was allowed and predicting no change gives 0.44. That supports a large change's direction, and not its size. The other quantities are unchecked.", "limits": "There is no silicon channel, gate metal or fixed charge, and the layer was put at the interface by hand. The potentials have no explicit long-range electrostatics. PET-MAD's energies favour large dipoles more than r²SCAN's do, so it probably exaggerates differences between layers. The slab's free faces can set its gap. The melt's height is fixed by an assumed volume for each oxide, which the added thickness mostly repeats.", "note": "This is one small glass. Its step scatters from glass to glass by 0.6 to 1.2 V, depending on the layer, so only the mean of many is a prediction. A state's shares are as the DFT code divides it among the atoms, and another division would give other shares.", "zero_of_the_shifts": "The blank only adds HfO₂ to HfO₂, which should shift nothing, yet its vacuum step lies 0.26 ± 0.05 V from that of the stack with no layer, for an unknown cause. So the zero of these shifts is unsure by about that much, and those from the blank were mostly more negative than the measured ones.", "threshold_shift_of_all_cells_V": {"mean": -0.28, "standard_error": 0.088, "cells": 122, "mean_from_the_stack_with_no_layer": -0.017}, "left_out_of_the_mean_because": "the gap was under 0.2 eV", "r2SCAN": {"vacuum_step_hafnia_less_silica_eV": 0.875, "slab_gap_eV": 0.062, "highest_filled_state_shares": {"Si": 0.01, "O": 0.33, "Hf": 0.17, "Ta": 0.5, "C": 0.0}, "lowest_empty_state_shares": {"Si": 0.06, "O": 0.94, "Hf": 0.0, "Ta": 0.0, "C": 0.0}, "threshold_shift_V": -2.788, "largest_force_left_eV_per_angstrom": 0.799, "dopants": {"C": {"effective_coordination_number": 2.24, "oxygen_bond_angstrom": 1.19, "share_of_its_oxygens_on_Si": 0.0, "share_of_its_oxygens_on_Hf": 0.33}, "Ta": {"effective_coordination_number": 4.6, "oxygen_bond_angstrom": 1.929, "share_of_its_oxygens_on_Si": 0.39, "share_of_its_oxygens_on_Hf": 0.56}}, "Si_O_Si_bridges": 42, "oxygens_on_one_Si": 11, "O_O_bonds": 1}, "structure_from_the_learned_potentials": {"cell_angstrom": [10.5, 10.5, 30.0], "elements": "Si Si O O O O Si Si O Si Si Si O O Si O O O O O Si Si Si O Si Si O O Si Si O Si O O O O O Si Si O O O O O O O O O O O Si O Si O O O Si O O O Si O O O O O O O O Si Si O O O O O O O O Hf Hf O Hf Hf O O Hf O O Hf Hf O O O Hf O O O O O O O Hf O O Hf Hf Hf Hf O O Hf Hf O O O Hf Hf O O O O O O Hf O O Hf Hf O O O O Hf O O Hf O O O Hf O Hf O O O Ta C C O O O O O Ta O O O Ta O O Ta O C O O O O C O", "tags": "01010001011101111101010101100000111011110001101110110101101000011001101012222211222222211221121212121111111222211221222111212212121221111122111111111111111111111111111111", "positions_angstrom": [[0.085, 1.847, 6.244], [1.1, 8.212, 9.264], [5.733, 1.923, 8.906], [1.749, 2.953, 11.436], [9.48, 2.924, 5.613], [9.494, 8.159, 6.184], [8.336, 3.964, 6.239], [8.577, 8.734, 12.227], [6.788, 7.422, 5.954], [3.304, 3.353, 11.339], [6.891, 1.985, 10.013], [5.063, 0.798, 12.0], [6.843, 3.628, 5.665], [9.425, 7.341, 12.643], [3.868, 8.516, 11.135], [0.124, 4.894, 12.055], [8.171, 8.464, 10.659], [9.514, 10.055, 12.272], [8.656, 5.58, 6.135], [2.778, 7.307, 15.886], [0.212, 9.227, 6.535], [0.206, 3.356, 11.433], [4.4, 2.756, 8.511], [8.118, 4.881, 12.748], [8.275, 7.118, 6.616], [8.752, 7.307, 9.691], [1.544, 9.302, 10.41], [4.267, 8.167, 5.172], [3.259, 9.254, 5.923], [3.869, 7.798, 8.291], [1.657, 8.867, 5.811], [5.261, 3.991, 5.926], [7.151, 6.816, 15.496], [5.875, 5.689, 11.669], [5.482, 4.183, 19.107], [4.216, 2.88, 5.301], [4.254, 10.053, 11.378], [4.513, 10.098, 16.227], [4.552, 5.929, 12.596], [3.69, 3.448, 9.777], [1.594, 2.156, 5.695], [10.28, 0.24, 6.048], [2.362, 7.375, 8.719], [4.575, 8.034, 9.742], [4.206, 2.174, 11.979], [8.092, 7.309, 8.236], [8.335, 1.621, 9.401], [3.527, 4.774, 12.105], [6.992, 3.52, 10.618], [3.715, 9.208, 7.493], [7.19, 4.872, 11.401], [7.352, 8.913, 13.251], [5.203, 6.975, 5.852], [4.765, 5.875, 14.206], [8.313, 3.641, 7.82], [9.913, 2.246, 12.322], [9.542, 0.922, 13.165], [0.012, 2.103, 7.845], [10.364, 7.224, 9.717], [4.516, 6.73, 7.291], [3.172, 1.799, 5.972], [5.078, 5.465, 5.226], [3.427, 1.845, 7.583], [8.401, 5.888, 10.628], [10.025, 3.506, 9.972], [3.462, 0.288, 5.415], [4.916, 3.97, 7.538], [8.076, 1.082, 13.876], [6.48, 0.997, 11.213], [9.313, 2.744, 8.714], [9.33, 5.813, 12.176], [0.502, 9.185, 8.153], [8.316, 9.439, 21.211], [4.41, 4.278, 23.015], [1.934, 2.522, 24.772], [4.743, 6.027, 24.826], [9.993, 2.52, 24.827], [1.934, 6.025, 24.773], [5.783, 5.914, 20.876], [4.348, 5.949, 19.411], [3.3, 9.524, 23.3], [7.183, 9.526, 24.771], [5.888, 7.773, 24.401], [0.636, 4.27, 24.402], [4.41, 0.775, 23.016], [1.882, 7.775, 22.814], [0.635, 7.771, 24.401], [4.262, 9.305, 17.572], [0.509, 5.086, 18.302], [0.639, 0.77, 24.402], [8.551, 9.523, 23.299], [5.876, 0.498, 16.084], [3.012, 6.164, 21.128], [9.663, 0.772, 23.014], [1.528, 0.887, 20.778], [7.133, 7.771, 22.814], [5.74, 2.602, 20.943], [1.934, 9.523, 24.772], [0.344, 0.319, 17.416], [7.184, 6.026, 24.774], [8.284, 6.065, 21.197], [0.404, 8.358, 16.005], [7.047, 4.204, 20.67], [5.435, 0.463, 13.51], [0.581, 2.57, 20.449], [1.299, 7.03, 17.289], [1.583, 4.256, 20.752], [3.299, 6.027, 23.3], [5.885, 0.773, 24.402], [4.742, 9.524, 24.826], [7.18, 2.523, 24.771], [4.34, 9.691, 19.553], [9.254, 9.439, 19.488], [9.993, 6.021, 24.824], [1.883, 4.274, 22.816], [5.113, 7.827, 19.496], [8.55, 2.521, 23.3], [8.55, 6.022, 23.299], [4.74, 2.527, 24.828], [5.832, 9.66, 20.953], [3.09, 2.446, 21.109], [8.22, 2.527, 21.208], [9.66, 4.269, 23.016], [0.937, 3.157, 17.201], [3.3, 2.526, 23.299], [7.132, 0.773, 22.815], [8.045, 7.765, 19.216], [5.885, 4.275, 24.403], [9.289, 6.098, 19.47], [7.13, 4.275, 22.816], [0.44, 5.975, 20.735], [1.883, 0.776, 22.815], [9.661, 7.772, 23.012], [6.711, 7.774, 20.794], [8.23, 4.551, 19.07], [2.98, 4.281, 19.342], [6.98, 0.916, 20.679], [8.258, 4.106, 15.786], [4.411, 7.776, 23.013], [9.993, 9.521, 24.826], [2.244, 1.498, 17.242], [8.506, 1.964, 16.631], [1.629, 7.717, 20.629], [3.841, 2.485, 17.641], [2.966, 9.399, 21.046], [3.17, 3.165, 14.993], [4.358, 2.7, 19.509], [8.366, 3.038, 16.224], [8.054, 6.65, 16.196], [8.336, 9.647, 15.819], [0.078, 0.61, 14.401], [1.188, 5.17, 16.246], [5.487, 3.224, 15.018], [4.222, 7.479, 12.316], [4.542, 7.033, 15.727], [2.583, 7.247, 18.829], [2.228, 8.323, 11.306], [0.47, 9.663, 20.558], [6.856, 10.306, 14.591], [8.163, 0.469, 19.102], [3.129, 0.359, 15.856], [10.158, 10.022, 15.921], [2.59, 0.687, 19.058], [0.871, 4.415, 17.227], [5.128, 8.851, 15.216], [4.879, 6.189, 17.286], [8.975, 6.516, 16.881], [0.088, 7.786, 18.803], [4.334, 3.182, 15.025], [5.286, 0.958, 19.256]]}, "structure_after_r2SCAN": {"cell_angstrom": [10.5, 10.5, 30.0], "elements": "Si Si O O O O Si Si O Si Si Si O O Si O O O O O Si Si Si O Si Si O O Si Si O Si O O O O O Si Si O O O O O O O O O O O Si O Si O O O Si O O O Si O O O O O O O O Si Si O O O O O O O O Hf Hf O Hf Hf O O Hf O O Hf Hf O O O Hf O O O O O O O Hf O O Hf Hf Hf Hf O O Hf Hf O O O Hf Hf O O O O O O Hf O O Hf Hf O O O O Hf O O Hf O O O Hf O Hf O O O Ta C C O O O O O Ta O O O Ta O O Ta O C O O O O C O", "tags": "01010001011101111101010101100000111011110001101110110101101000011001101012222211222222211221121212121111111222211221222111212212121221111122111111111111111111111111111111", "positions_angstrom": [[0.085, 1.847, 6.244], [1.098, 8.192, 9.266], [5.733, 1.923, 8.906], [1.79, 2.918, 11.401], [9.48, 2.924, 5.613], [9.494, 8.159, 6.184], [8.336, 3.964, 6.239], [8.72, 8.729, 12.2], [6.788, 7.422, 5.954], [3.346, 3.292, 11.346], [6.902, 1.932, 10.016], [5.109, 0.712, 12.046], [6.843, 3.628, 5.665], [9.514, 7.287, 12.596], [3.883, 8.468, 11.163], [0.142, 4.822, 12.055], [8.399, 8.5, 10.588], [9.692, 9.996, 12.388], [8.656, 5.58, 6.135], [3.132, 7.222, 15.83], [0.212, 9.227, 6.535], [0.237, 3.27, 11.462], [4.4, 2.756, 8.511], [8.129, 4.862, 12.722], [8.275, 7.118, 6.616], [8.815, 7.265, 9.674], [1.513, 9.273, 10.421], [4.267, 8.167, 5.172], [3.259, 9.254, 5.923], [3.869, 7.798, 8.291], [1.657, 8.867, 5.811], [5.261, 3.991, 5.926], [7.381, 6.541, 15.486], [5.892, 5.636, 11.556], [5.882, 3.944, 19.043], [4.216, 2.88, 5.301], [4.25, 10.002, 11.386], [4.889, 9.871, 16.181], [4.63, 5.855, 12.58], [3.698, 3.446, 9.766], [1.594, 2.156, 5.695], [10.28, 0.24, 6.048], [2.362, 7.375, 8.719], [4.572, 8.022, 9.731], [4.263, 2.107, 11.926], [8.092, 7.309, 8.236], [8.327, 1.593, 9.333], [3.587, 4.699, 12.121], [7.046, 3.468, 10.606], [3.715, 9.208, 7.493], [7.227, 4.834, 11.37], [7.324, 8.834, 12.964], [5.203, 6.975, 5.852], [4.979, 5.753, 14.146], [8.313, 3.641, 7.82], [10.01, 2.16, 12.35], [9.669, 0.873, 13.326], [0.012, 2.103, 7.845], [10.422, 7.105, 9.602], [4.516, 6.73, 7.291], [3.172, 1.799, 5.972], [5.078, 5.465, 5.226], [3.427, 1.845, 7.583], [8.434, 5.859, 10.592], [10.038, 3.446, 9.987], [3.462, 0.288, 5.415], [4.916, 3.97, 7.538], [8.1, 1.074, 13.744], [6.482, 0.912, 11.162], [9.313, 2.744, 8.714], [9.372, 5.764, 12.184], [0.502, 9.185, 8.153], [8.713, 9.185, 21.1], [4.828, 4.025, 22.946], [2.352, 2.27, 24.704], [5.16, 5.775, 24.758], [10.41, 2.268, 24.758], [2.352, 5.772, 24.704], [6.222, 5.681, 20.826], [4.769, 5.72, 19.396], [3.718, 9.272, 23.231], [7.6, 9.274, 24.702], [6.306, 7.521, 24.332], [1.054, 4.017, 24.333], [4.828, 0.523, 22.947], [2.3, 7.523, 22.745], [1.053, 7.519, 24.332], [4.694, 8.985, 17.484], [0.892, 4.867, 18.165], [1.056, 0.518, 24.334], [8.968, 9.271, 23.231], [6.23, 0.284, 16.077], [3.431, 5.899, 21.078], [10.08, 0.52, 22.946], [1.948, 0.606, 20.69], [7.551, 7.518, 22.745], [6.155, 2.342, 20.856], [2.352, 9.27, 24.704], [0.927, 0.02, 17.371], [7.602, 5.774, 24.705], [8.717, 5.813, 21.14], [0.574, 7.911, 16.094], [7.448, 3.947, 20.596], [5.492, 0.395, 13.53], [1.014, 2.307, 20.409], [1.724, 6.796, 17.275], [2.021, 3.985, 20.691], [3.717, 5.774, 23.231], [6.303, 0.521, 24.333], [5.16, 9.271, 24.758], [7.598, 2.27, 24.703], [4.746, 9.425, 19.49], [9.676, 9.233, 19.201], [10.411, 5.769, 24.756], [2.3, 4.021, 22.748], [5.588, 7.583, 19.414], [8.967, 2.268, 23.232], [8.968, 5.769, 23.23], [5.158, 2.275, 24.759], [6.203, 9.411, 20.916], [3.523, 2.216, 21.042], [8.63, 2.286, 21.163], [10.078, 4.017, 22.947], [1.343, 2.92, 17.12], [3.718, 2.274, 23.231], [7.55, 0.521, 22.746], [8.479, 7.505, 19.124], [6.303, 4.023, 24.334], [9.7, 5.84, 19.418], [7.548, 4.023, 22.748], [0.868, 5.671, 20.684], [2.3, 0.524, 22.746], [10.079, 7.52, 22.944], [7.177, 7.577, 20.71], [8.638, 4.292, 19.014], [3.384, 4.045, 19.254], [7.403, 0.64, 20.613], [8.836, 3.699, 15.551], [4.829, 7.523, 22.944], [10.41, 9.269, 24.758], [2.594, 1.213, 17.152], [8.816, 1.688, 16.71], [1.995, 7.474, 20.558], [4.234, 2.219, 17.576], [3.362, 9.167, 20.998], [3.48, 2.812, 14.9], [4.761, 2.439, 19.414], [8.819, 2.695, 16.144], [8.273, 6.309, 16.193], [8.616, 9.367, 15.274], [0.054, 0.72, 14.637], [1.818, 4.923, 16.213], [5.788, 3.067, 14.964], [4.24, 7.39, 12.3], [4.883, 6.886, 15.721], [3.029, 7.069, 18.821], [2.238, 8.239, 11.291], [0.86, 9.443, 20.403], [7.092, 10.136, 14.492], [8.574, 0.308, 19.072], [3.509, 0.095, 15.804], [10.424, 9.639, 16.061], [3.05, 0.449, 19.006], [1.352, 4.173, 17.138], [5.472, 8.669, 15.11], [5.166, 5.95, 17.238], [9.179, 6.065, 16.864], [0.55, 7.462, 18.857], [4.641, 2.925, 14.957], [5.7, 0.682, 19.188]]}, "run_times": ["melt and quench of 2 cells with the learned potential PET-MAD, 64 runs (170 atoms): 2,721 to 7,234 s each on 4 vCPUs (AMD EPYC, Intel Xeon).", "r²SCAN relaxation, 125 runs (170 atoms): 143 to 1,451 s each on 16 vCPUs (AMD EPYC, Intel Xeon).", "HSE06 single point, 4 runs (170 atoms): 526 to 774 s each on 16 vCPUs (AMD EPYC, Intel Xeon)."]}